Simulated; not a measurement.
{"material": "amorphous Si₁O₁.₂₂N₀.₅₂ on 4H-SiC", "family": "amorphous insulators on GaN and silicon carbide", "design": {"channel": "4H-SiC", "host": "Si", "guest": "Si", "share": 0.4, "nitrogen": 0.3}, "what": "one cell of amorphous Si₁O₁.₂₂N₀.₅₂", "formula": "N22O53Si43", "method": "Quenched from the melt with the learned potential PET-MAD, which also gave the vibrations, and relaxed with its cell in r²SCAN (our DFT code). The gap with vibrations is from one snapshot, so its difference from the gap at rest is noisy. A gap is at Γ. It passes over one filled level for every 20 anions, and up to as many empty ones that are spread over fewer than ten atoms. The optical permittivity is from r²SCAN in VASP.", "check_against_measurements": {"summary": "Barriers for holes were compared with 18 photoemission values from three groups, mostly of simple oxides on GaN. A change of insulator within one group's values was 0.63 eV off, against 1.03 eV for predicting no change, but among the metal oxides alone it was hardly better than predicting no change. Barriers for electrons failed the same check (1.6 eV off, no better than no change), and oxynitrides, the interface's own dipole and the other properties are unchecked.", "properties": {"barrier for holes": {"bar": "missed, with an error in a change of 0.63 eV, where 0.5 was allowed and predicting no change gives 1.03", "least_change_taken_as_resolved": "0.65 eV"}}, "failed": {"barrier for electrons": "an error in a change of 1.63 eV, against a bar of 0.50 and 1.60 for predicting no change"}}, "known_limit": "Against 12 measured cases on GaN and SiC, ten of this method's conduction edges were within about 0.8 eV, as often high as low. MgO's was about 3 eV too low, and that of an oxide of Al and Ti 1.5 eV too high. So a change in the barrier for electrons between insulators was no better than predicting none.", "caveats": ["By our own rule, a cell is partly crystallised if its cations' strongest Bragg peak is over half a perfect crystal's. Glassy ones have 0.15 to 0.4 of it, and some lie between.", "The hybrid's gaps of these glasses can miss those of real films by about 2 eV either way. Silica's is 9.9 eV against a measured 8.9 (Afanas'ev and Stesmans, 2000), and MgO's barriers on GaN are 2.3 eV for holes and 0.1 for electrons, against a measured 1.2 and 2.8 (Supardan and colleagues, 2019)."], "quench_ps": 13.8, "partly_crystallised": false, "density_g_cm3": 2.379, "optical_permittivity_zz": 2.489, "gap_ev": {"r2scan": 4.449, "hse06": 5.373, "dielectric_dependent_pbe0": 7.541, "dielectric_dependent_pbe0_with_vibrations": 7.707}, "cations": {"Si": {"anions_around": 4.0, "median_bond_angstrom": 1.645}}, "largest_force_left_ev_angstrom": 0.029, "structure_from_learned_potential": {"lattice_angstrom": [[11.847, 0.0, 0.0], [0.0, 11.847, 0.0], [0.0, 0.0, 11.847]], "sites_fractional": [["O", 0.6316, 0.2467, 0.0267], ["O", 0.9916, 0.2856, 0.4888], ["O", 0.6561, 0.7427, 0.3025], ["N", 0.7834, 0.3763, 0.4635], ["Si", 0.2029, 0.8057, 0.4114], ["Si", 0.7345, 0.3361, 0.9795], ["Si", 0.8691, 0.8532, 0.4321], ["Si", 0.6813, 0.6253, 0.2347], ["N", 0.6767, 0.4627, 0.9818], ["O", 0.8441, 0.2372, 0.6498], ["O", 0.0989, 0.1022, 0.5889], ["Si", 0.5354, 0.3093, 0.5646], ["O", 0.5173, 0.0185, 0.5438], ["N", 0.6247, 0.8763, 0.6856], ["Si", 0.9147, 0.5653, 0.6071], ["Si", 0.9611, 0.7755, 0.7662], ["Si", 0.5012, 0.8936, 0.7769], ["O", 0.2839, 0.6939, 0.9473], ["O", 0.3405, 0.7212, 0.1603], ["Si", 0.8145, 0.0335, 0.4777], ["O", 0.773, 0.2984, 0.852], ["Si", 0.1219, 0.5326, 0.1492], ["O", 0.2299, 0.948, 0.7378], ["Si", 0.1677, 0.8653, 0.65], ["O", 0.3866, 0.0157, 0.3788], ["N", 0.4544, 0.3969, 0.29], ["Si", 0.3653, 0.4145, 0.1754], ["O", 0.3971, 0.6388, 0.7638], ["O", 0.2223, 0.7405, 0.6629], ["O", 0.7771, 0.5435, 0.6109], ["O", 0.3063, 0.1317, 0.5392], ["O", 0.1746, 0.3099, 0.6099], ["O", 0.0235, 0.7658, 0.8898], ["Si", 0.0721, 0.3776, 0.5509], ["O", 0.2677, 0.0374, 0.9328], ["O", 0.4913, 0.2669, 0.8602], ["N", 0.4525, 0.5927, 0.982], ["O", 0.7855, 0.0085, 0.6096], ["O", 0.0114, 0.2243, 0.1983], ["Si", 0.2328, 0.9959, 0.0528], ["Si", 0.5167, 0.2615, 0.3101], ["Si", 0.6975, 0.4434, 0.5588], ["O", 0.6521, 0.2864, 0.2876], ["Si", 0.0855, 0.1148, 0.2325], ["N", 0.5574, 0.4443, 0.5021], ["O", 0.8218, 0.7986, 0.5522], ["O", 0.5844, 0.6034, 0.1427], ["O", 0.7576, 0.8692, 0.1704], ["Si", 0.5292, 0.8852, 0.5765], ["N", 0.5012, 0.2217, 0.4485], ["Si", 0.5671, 0.5247, 0.0315], ["Si", 0.512, 0.168, 0.7656], ["Si", 0.7459, 0.3847, 0.3246], ["N", 0.2066, 0.1054, 0.1434], ["N", 0.1806, 0.8644, 0.0582], ["O", 0.4648, 0.3936, 0.0683], ["O", 0.6474, 0.1471, 0.7519], ["O", 0.954, 0.5988, 0.4773], ["Si", 0.501, 0.2727, 0.9951], ["Si", 0.2633, 0.8295, 0.1755], ["O", 0.1518, 0.6853, 0.4474], ["Si", 0.766, 0.8798, 0.6586], ["O", 0.0803, 0.572, 0.2744], ["Si", 0.0263, 0.8688, 0.2319], ["O", 0.3513, 0.9454, 0.1633], ["O", 0.9892, 0.451, 0.6335], ["N", 0.9478, 0.974, 0.4621], ["O", 0.4725, 0.6128, 0.3527], ["O", 0.4606, 0.2356, 0.6551], ["Si", 0.0747, 0.58, 0.4113], ["O", 0.2515, 0.1611, 0.752], ["N", 0.4463, 0.1567, 0.2291], ["N", 0.1619, 0.8407, 0.2774], ["Si", 0.4258, 0.1, 0.483], ["Si", 0.8552, 0.7717, 0.1836], ["O", 0.8107, 0.1624, 0.4421], ["O", 0.8043, 0.6453, 0.1749], ["Si", 0.534, 0.4918, 0.3678], ["O", 0.279, 0.3091, 0.1863], ["O", 0.0379, 0.8562, 0.6882], ["N", 0.7481, 0.9351, 0.3935], ["O", 0.3368, 0.7888, 0.3844], ["O", 0.0411, 0.4262, 0.1178], ["Si", 0.676, 0.8789, 0.2827], ["Si", 0.3329, 0.6266, 0.0576], ["Si", 0.2089, 0.1783, 0.623], ["Si", 0.082, 0.0227, 0.4777], ["Si", 0.8595, 0.267, 0.5162], ["Si", 0.4151, 0.6977, 0.8872], ["N", 0.6522, 0.3413, 0.6493], ["N", 0.1677, 0.9059, 0.5078], ["N", 0.2716, 0.5164, 0.1331], ["Si", 0.4366, 0.7119, 0.4372], ["Si", 0.0717, 0.765, 0.0173], ["O", 0.0114, 0.003, 0.207], ["N", 0.6721, 0.5098, 0.3189], ["Si", 0.3268, 0.189, 0.1483], ["N", 0.9726, 0.8062, 0.1108], ["N", 0.4789, 0.8209, 0.8917], ["O", 0.8387, 0.8391, 0.7689], ["O", 0.9472, 0.6527, 0.707], ["N", 0.9259, 0.7967, 0.3134], ["Si", 0.4435, 0.013, 0.256], ["Si", 0.7327, 0.2543, 0.7306], ["O", 0.5366, 0.8009, 0.4687], ["O", 0.1062, 0.6378, 0.061], ["O", 0.5611, 0.9469, 0.2496], ["Si", 0.3579, 0.7175, 0.6612], ["O", 0.1269, 0.4628, 0.4589], ["O", 0.1197, 0.0993, 0.3656], ["Si", 0.9416, 0.3352, 0.1517], ["Si", 0.3032, 0.0433, 0.8004], ["O", 0.3883, 0.6488, 0.547], ["O", 0.8532, 0.3116, 0.0504], ["O", 0.3911, 0.1954, 0.0276], ["O", 0.8621, 0.3815, 0.2539], ["N", 0.4194, 0.8465, 0.6591], ["N", 0.4485, 0.039, 0.7874]]}, "structure_after_r2scan": {"lattice_angstrom": [[11.482, -0.079, -0.099], [-0.079, 11.984, -0.098], [-0.099, -0.098, 11.995]], "sites_fractional": [["O", 0.6341, 0.2474, 0.0221], ["O", 0.9972, 0.2877, 0.4859], ["O", 0.6443, 0.7411, 0.2994], ["N", 0.7856, 0.3742, 0.4665], ["Si", 0.2067, 0.8086, 0.4093], ["Si", 0.739, 0.3373, 0.9781], ["Si", 0.8679, 0.8519, 0.4311], ["Si", 0.6733, 0.6205, 0.2408], ["N", 0.6801, 0.4621, 0.9819], ["O", 0.8513, 0.2414, 0.6503], ["O", 0.0947, 0.1046, 0.5865], ["Si", 0.5339, 0.3069, 0.5653], ["O", 0.5151, 0.0153, 0.5394], ["N", 0.6256, 0.884, 0.6878], ["Si", 0.92, 0.566, 0.6047], ["Si", 0.9628, 0.7748, 0.7652], ["Si", 0.5008, 0.8972, 0.7773], ["O", 0.2831, 0.6939, 0.9496], ["O", 0.3458, 0.7262, 0.1591], ["Si", 0.8147, 0.0316, 0.4774], ["O", 0.7803, 0.3027, 0.8519], ["Si", 0.1234, 0.5347, 0.1504], ["O", 0.2277, 0.9499, 0.7363], ["Si", 0.1673, 0.8657, 0.6468], ["O", 0.3793, 0.0199, 0.3732], ["N", 0.4514, 0.3946, 0.29], ["Si", 0.3664, 0.4155, 0.1726], ["O", 0.3945, 0.6424, 0.7644], ["O", 0.2156, 0.7402, 0.6623], ["O", 0.7782, 0.545, 0.6091], ["O", 0.3044, 0.1276, 0.5413], ["O", 0.1831, 0.3115, 0.6093], ["O", 0.0223, 0.7632, 0.8897], ["Si", 0.0804, 0.3807, 0.5484], ["O", 0.2612, 0.0341, 0.9325], ["O", 0.4878, 0.2686, 0.8577], ["N", 0.4593, 0.599, 0.9801], ["O", 0.7913, 0.0081, 0.6088], ["O", 0.0103, 0.2226, 0.2039], ["Si", 0.2304, 0.9936, 0.0521], ["Si", 0.5149, 0.2621, 0.312], ["Si", 0.6982, 0.4421, 0.5596], ["O", 0.6533, 0.2884, 0.2892], ["Si", 0.0833, 0.1117, 0.2334], ["N", 0.5534, 0.4393, 0.5043], ["O", 0.8215, 0.8001, 0.5508], ["O", 0.5725, 0.5816, 0.1535], ["O", 0.7507, 0.8634, 0.1713], ["Si", 0.5283, 0.8863, 0.5784], ["N", 0.4999, 0.2199, 0.4481], ["Si", 0.5664, 0.5194, 0.0315], ["Si", 0.5119, 0.1695, 0.7648], ["Si", 0.7489, 0.3873, 0.3292], ["N", 0.2022, 0.1041, 0.1403], ["N", 0.1777, 0.8626, 0.0583], ["O", 0.4643, 0.3951, 0.0632], ["O", 0.6512, 0.1515, 0.751], ["O", 0.9568, 0.5978, 0.4763], ["Si", 0.5002, 0.2735, 0.991], ["Si", 0.2637, 0.8306, 0.1733], ["O", 0.1569, 0.6884, 0.4441], ["Si", 0.7691, 0.8818, 0.6575], ["O", 0.0828, 0.5714, 0.2753], ["Si", 0.0231, 0.868, 0.2314], ["O", 0.3503, 0.9486, 0.1579], ["O", 0.997, 0.4541, 0.6301], ["N", 0.9494, 0.9726, 0.4576], ["O", 0.4682, 0.6079, 0.3599], ["O", 0.4594, 0.2338, 0.6543], ["Si", 0.08, 0.5802, 0.4107], ["O", 0.2481, 0.1616, 0.7538], ["N", 0.4443, 0.1593, 0.2276], ["N", 0.1641, 0.8426, 0.2764], ["Si", 0.4237, 0.0982, 0.4805], ["Si", 0.849, 0.7664, 0.1842], ["O", 0.8099, 0.1598, 0.4463], ["O", 0.7955, 0.6412, 0.1759], ["Si", 0.5307, 0.4889, 0.3732], ["O", 0.2757, 0.3112, 0.1749], ["O", 0.0346, 0.8581, 0.687], ["N", 0.7443, 0.9323, 0.3934], ["O", 0.3446, 0.7914, 0.3861], ["O", 0.0464, 0.4234, 0.1216], ["Si", 0.6704, 0.8761, 0.2824], ["Si", 0.3379, 0.6299, 0.0577], ["Si", 0.2088, 0.1795, 0.6245], ["Si", 0.0862, 0.0232, 0.4758], ["Si", 0.8624, 0.2661, 0.5173], ["Si", 0.4158, 0.7006, 0.8873], ["N", 0.6543, 0.3425, 0.65], ["N", 0.1712, 0.9066, 0.5074], ["N", 0.2765, 0.5207, 0.1324], ["Si", 0.4393, 0.7099, 0.4424], ["Si", 0.0676, 0.7618, 0.018], ["O", 0.0059, 0.0002, 0.2067], ["N", 0.674, 0.5115, 0.3297], ["Si", 0.3239, 0.1906, 0.1434], ["N", 0.9675, 0.8016, 0.1116], ["N", 0.478, 0.8251, 0.8893], ["O", 0.8377, 0.837, 0.768], ["O", 0.9529, 0.6534, 0.7042], ["N", 0.9227, 0.7947, 0.3127], ["Si", 0.4402, 0.0185, 0.2541], ["Si", 0.7383, 0.2584, 0.7307], ["O", 0.5451, 0.7953, 0.4784], ["O", 0.1021, 0.6363, 0.0632], ["O", 0.5569, 0.9487, 0.2509], ["Si", 0.3549, 0.7181, 0.662], ["O", 0.1361, 0.466, 0.459], ["O", 0.1233, 0.0974, 0.3644], ["Si", 0.9447, 0.3339, 0.1567], ["Si", 0.2994, 0.0453, 0.8026], ["O", 0.386, 0.6497, 0.5493], ["O", 0.8568, 0.31, 0.053], ["O", 0.3909, 0.1943, 0.0255], ["O", 0.8656, 0.3843, 0.2566], ["N", 0.4162, 0.8472, 0.6591], ["N", 0.4483, 0.0416, 0.789]]}, "run_times": ["r²SCAN and HSE06 on the channel's crystal in our DFT code (8 atoms): 8 s on 16 vCPUs (Intel Xeon).", "melt, quench and vibrations of the glass with PET-MAD, 6 runs (118 atoms): 2,823 to 2,901 s each on 4 vCPUs (AMD EPYC).", "r²SCAN relaxation of the glass in our DFT code, 6 runs (118 atoms): 81 to 374 s each on 16 vCPUs (AMD EPYC, Intel Xeon).", "levels of the glass in our DFT code, once with HSE06 and twice with dielectric-dependent PBE0, 6 runs (118 atoms): 159 to 203 s each on 16 vCPUs (AMD EPYC).", "melt and quench of the insulator on the channel with PET-MAD, 10 runs (291 atoms): 828 to 2,012 s each on 16 vCPUs (AMD EPYC, Intel Xeon).", "r²SCAN relaxation of the stack in our DFT code, 10 runs (387 atoms): 128 to 334 s each on 16 vCPUs (AMD EPYC, Intel Xeon)."]}